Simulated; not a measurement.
{"formula": "YSc7", "space_group": "Fm-3m", "property": "a calculation that gave no result", "of": {"calculation": "magnetocrystalline anisotropy", "settings": {"functional": "r2SCAN", "self-consistent": false}}, "method": {"name": "magnetocrystalline anisotropy, for the crystal as relaxed in r²SCAN", "program": "dft"}, "notes": ["The remaining notes are on the crystal's structure and ground state.", "r²SCAN can give a metal moments that are too large, or that the real one lacks, and can choose the wrong order."], "caution": "The crystal's structure or ground state is in some doubt; see the notes after the results.", "structure": {"cell": {"a": 9.443}, "sites": [["Y", "4a", 0, 0, 0], ["Sc", "4b", 0.5, 0.5, 0.5], ["Sc", "24d", 0, 0.25, 0.25]], "relaxed_in": "r²SCAN", "starting_structure": "a calculated one from the Alexandria database"}, "ground_state": {"method": "r²SCAN", "program": "dft", "energy_above_hull_meV_per_atom": 90, "magnetic_order": "antiferromagnetic"}, "notes_on_the_results": {"notes": ["The anisotropy is not settled, since the spins' response to spin–orbit coupling could not be solved.", "The remaining notes are on the crystal's structure and ground state.", "Another structure of this formula, one from Alexandria in space group Immm, lies 38 meV per atom below the crystal.", "In its magnetic order, a distortion strains the crystal by up to 2.7% and shifts atoms by up to 0.04 Å, which is averaged out in the structure that is given."]}, "run_times": {"this_calculation": ["r²SCAN single point with force-theorem magnetic anisotropy, stopped by an error (16 atoms, 108 k-points, spin-polarised): 3.0 min on 16 vCPUs (Intel Xeon)."]}}